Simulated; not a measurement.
{"formula": "RhSbS", "space_group": "Pca2_1", "property": "elastic stiffness", "method": {"name": "r²SCAN, from the stresses under strains of about 1% with the atoms relaxed, at 0 K", "program": "dft", "known_error": "In our tests of r²SCAN on semiconductors and insulators without moments, the bulk modulus was typically 6% from the measured one (167 crystals), and the shear modulus 4%, mostly too high (57)."}, "notes": ["The constants are the independent ones, in Voigt's notation, with x along a and y in the plane of a and b.", "The first three moduli are a polycrystal's, as Hill's means of Reuss's and Voigt's bounds, and they give the sound speeds and the Debye temperature. The hydrostatic bulk modulus is a single crystal's, in the limit of zero pressure. The minimum conductivity is Cahill's estimate of what vibrations alone would carry in the same solid fully disordered, at high temperature, and isn't the crystal's.", "An elastically stable crystal can still have unstable vibrations.", "The values leave out spin–orbit coupling."], "caution": "The crystal's structure or ground state is in some doubt; see the notes after the results.", "values": {"bulk_modulus_GPa": 132, "shear_modulus_GPa": 81.3, "young_modulus_GPa": 202, "poisson_ratio": 0.24, "elastically_stable": true, "elastic_constants_GPa": {"C11": 270, "C12": 60.9, "C13": 62.3, "C22": 279, "C23": 60.4, "C33": 270, "C44": 68.3, "C55": 65.8, "C66": 69.9}, "density_g_per_cm3": 7.62, "hydrostatic_bulk_modulus_GPa": 132, "bulk_modulus_bounds_GPa": [132, 132], "shear_modulus_bounds_GPa": [79.3, 83.2], "universal_anisotropy_index": 0.24, "bulk_over_shear_modulus": 1.62, "young_moduli_along_x_y_z_GPa": [248, 257, 248], "linear_compressibilities_along_x_y_z_per_TPa": [2.55, 2.47, 2.56], "longitudinal_sound_speed_km_per_s": 5.62, "transverse_sound_speed_km_per_s": 3.27, "mean_sound_speed_km_per_s": 3.62, "debye_temperature_K": 407, "minimum_lattice_thermal_conductivity_W_per_m_K": 0.96}, "measured": ["Measured on RhSbS (pyrite type, P213): density 7.79 g/cm³ (298 K, ordered, X-ray density)."], "structure": {"cell": {"a": 6.078, "b": 6.065, "c": 6.073}, "sites": [["Rh", "4a", 0.0073, 0.2353, 0], ["Sb", "4a", 0.1169, 0.6349, 0.1149], ["S", "4a", 0.1198, 0.1276, 0.3791]], "relaxed_in": "r²SCAN", "starting_structure": "a calculated one from the Alexandria database"}, "ground_state": {"method": "r²SCAN", "program": "dft", "energy_above_hull_meV_per_atom": 0, "magnetic_order": "none"}, "notes_on_the_results": {"notes": ["The remaining notes are on the crystal's structure and ground state.", "Without spin–orbit coupling, a narrow gap in r²SCAN of a compound of Sb, Te, Hg or Tl can be too wide as well as too narrow."]}, "run_times": {"this_property": ["r²SCAN relaxation in a fixed cell for the elastic constants, 6 runs (12 atoms, 96 k-points): from 16 s to 19 s (both of those: 4 steps) on 16 vCPUs (AMD EPYC), summing to 1.8 min."]}}